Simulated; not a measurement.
{"formula": "Ca2MgSb2", "space_group": "Cmc2_1", "property": "phonon spectrum", "method": {"name": "harmonic phonons by finite displacements in r²SCAN+rVV10", "program": "The DFT code for the forces and phonopy 4.13 for the interpolation, with our own scripts for the force constants and sums", "known_error": "In our tests of r²SCAN on insulators without moments, the highest optical frequency at Γ, without any longitudinal shift, was typically 1.3% from the measured one (91 crystals) and the entropy at 298 K 1.2% (62), with nine in ten within about 6 and 4%, but one soft polar mode was 30% too low."}, "notes": ["The force constants are from frozen waves at 6 distinct wavevectors, on a superlattice that is at least 9 Å across.", "The LO–TO splitting is from Born charges and ε∞ found by perturbation theory with r²SCAN.", "The optical frequencies at Γ are without the shift of the longitudinal modes.", "On a superlattice under 10 Å across the displacements may be off by 5% or more, since it has few of the long waves on which they rest.", "The sums over the modes are given whether or not the crystal survives to each temperature, and leave out anharmonicity and thermal expansion.", "An instability between the calculated wavevectors could be missed, as could a weak one to a uniform strain.", "The Debye temperature is that of a Debye spectrum with the same mean frequency, and can lie far from the usual one, which rests on the sound waves.", "The dispersion's lines are in the reciprocal axes of the conventional cell, and run from Γ up to the wave that doubles the primitive cell. A point with * is interpolated, which is least sure for the lowest branches, and can make a real mode imaginary. At ζ = 0 the longitudinal modes have their shift for that direction. On a superlattice under 10 Å across, a low mode with * can be off by half or more, as one was in our test of HfVGe.", "Wavevectors q are in the reciprocal axes of the conventional cell. After ≡ comes the shortest equivalent one.", "The values leave out spin–orbit coupling.", "The remaining notes are on the crystal's structure and ground state.", "Without spin–orbit coupling, a narrow gap in r²SCAN+rVV10 of a compound of Sb, Te, Hg or Tl can be too wide as well as too narrow.", "With spin–orbit coupling a gap in r²SCAN+rVV10 is usually too narrow, so it needn't be nearer the real one than the gap without."], "values": {"has_imaginary_modes": false, "highest_frequency_cm-1": 298, "optical_frequencies_at_gamma_cm-1": [68, 69, 80, 81, 90, 97, 100, 101, 110, 116, 125, 145, 147, 149, 158, 163, 167, 175, 175, 180, 188, 195, 246, 259, 267, 276, 277], "highest_longitudinal_frequency_at_gamma_cm-1": 290, "frequencies_at_zone_boundary_cm-1": {"q = (1, 0, 1/2) ≡ (0, 1, 1/2)": [23, 23, 70, 70, 80, 80, 85, 85, 85, 85, 109, 109, 121, 121, 151, 151, 156, 156, 165, 165, 172, 172, 192, 192, 227, 227, 269, 269, 276, 276], "q = (0, 0, 1/2)": [27, 27, 55, 55, 58, 58, 88, 88, 99, 99, 116, 116, 125, 125, 145, 145, 156, 156, 168, 168, 174, 174, 189, 189, 229, 229, 272, 272, 276, 276], "q = (1/2, 1/2, 1/2)": [33, 33, 75, 75, 83, 83, 90, 90, 109, 109, 114, 114, 122, 122, 147, 147, 159, 159, 165, 165, 172, 172, 186, 186, 209, 209, 260, 260, 293, 293], "q = (1, 0, 0) ≡ (0, 1, 0)": [34, 51, 56, 64, 67, 76, 84, 86, 90, 98, 101, 102, 107, 119, 148, 152, 154, 163, 166, 166, 178, 178, 186, 190, 213, 242, 265, 267, 276, 277], "q = (1/2, 1/2, 0)": [58, 58, 69, 79, 83, 86, 93, 95, 99, 102, 105, 117, 118, 128, 142, 147, 153, 153, 161, 166, 169, 172, 175, 203, 205, 207, 252, 268, 283, 298]}, "dispersion_cm-1": {"(ζ, 0, 0)": {"ζ = 0": [0, 0, 0, 68, 69, 80, 81, 90, 97, 100, 101, 110, 116, 125, 147, 147, 149, 158, 163, 167, 175, 175, 188, 195, 215, 246, 259, 267, 276, 290], "ζ = 1/2*": [58, 60, 68, 73, 86, 88, 93, 94, 100, 102, 107, 115, 122, 123, 144, 148, 153, 155, 160, 161, 170, 172, 177, 203, 205, 208, 252, 268, 283, 298], "ζ = 1": [34, 51, 56, 64, 67, 76, 84, 86, 90, 98, 101, 102, 107, 119, 148, 152, 154, 163, 166, 166, 178, 178, 186, 190, 213, 242, 265, 267, 276, 277]}, "(0, ζ, 0)": {"ζ = 0": [0, 0, 0, 68, 69, 80, 81, 90, 97, 100, 101, 110, 116, 125, 145, 147, 149, 163, 167, 175, 175, 180, 188, 190, 205, 248, 265, 267, 276, 277], "ζ = 1/2*": [21, 29, 40, 63, 76, 80, 82, 86, 89, 99, 104, 106, 113, 122, 147, 150, 152, 163, 166, 171, 177, 179, 186, 190, 209, 245, 265, 267, 276, 277], "ζ = 1": [34, 51, 56, 64, 67, 76, 84, 86, 90, 98, 101, 102, 107, 119, 148, 152, 154, 163, 166, 166, 178, 178, 186, 190, 213, 242, 265, 267, 276, 277]}, "(0, 0, ζ)": {"ζ = 0": [0, 0, 0, 68, 69, 81, 84, 97, 100, 100, 101, 110, 117, 125, 145, 147, 156, 158, 163, 172, 175, 179, 180, 195, 209, 246, 259, 269, 276, 277], "ζ = 1/4*": [21, 27, 32, 56, 64, 75, 77, 97, 101, 102, 109, 111, 119, 126, 145, 146, 154, 158, 167, 170, 171, 178, 183, 193, 215, 242, 265, 271, 276, 277], "ζ = 1/2": [27, 27, 55, 55, 58, 58, 88, 88, 99, 99, 116, 116, 125, 125, 145, 145, 156, 156, 168, 168, 174, 174, 189, 189, 229, 229, 272, 272, 276, 276]}}, "density_of_states": {"bin_width_cm-1": 20, "percent_of_modes": [0, 4, 4, 8, 12, 15, 3, 13, 13, 6, 5, 2, 2, 6, 5]}, "mean_frequency_cm-1": 147, "mean_frequency_by_element_cm-1": {"Ca": 152, "Mg": 227, "Sb": 101}, "debye_temperature_of_the_mean_frequency_K": 281, "widest_gap_cm-1": 14, "branch_groups": [{"branches": 14, "range_cm-1": [0, 128], "kinetic_energy_percent": {"Sb": 72, "Ca": 23}}, {"branches": 16, "range_cm-1": [142, 298], "kinetic_energy_percent": {"Ca": 55, "Mg": 34, "Sb": 12}}], "zero_point_energy_meV_per_atom": 27.3, "vibrational_free_energy_meV_per_atom": {"50 K": 26, "100 K": 21, "200 K": -1, "298 K": -35, "600 K": -181, "1000 K": -436}, "vibrational_entropy_J_per_K_mol_atoms": {"50 K": 5.1, "100 K": 14.2, "200 K": 28.2, "298 K": 37.5, "600 K": 54.4, "1000 K": 67.1}, "isochoric_heat_capacity_J_per_K_mol_atoms": {"50 K": 9.0, "100 K": 17.3, "200 K": 22.4, "298 K": 23.7, "600 K": 24.6, "1000 K": 24.8}, "isochoric_specific_heat_at_298_K_J_per_g_K": 0.341, "mean_on_site_force_constant_N_per_m": {"Ca": 60, "Mg": 80, "Sb": 90}, "rms_displacement_along_one_axis_at_298_K_Å": {"Ca": 0.132, "Mg": 0.116, "Sb": 0.114}, "rms_displacement_along_one_axis_at_0_K_Å": {"Ca": 0.058, "Mg": 0.061, "Sb": 0.042}, "rms_displacement_by_axis_at_298_K_Å": {"Ca": {"a": 0.109, "b": 0.126, "c": 0.158}, "Mg": {"a": 0.103, "b": 0.114, "c": 0.131}, "Sb": {"a": 0.091, "b": 0.104, "c": 0.141}}}, "structure": {"cell": {"a": 4.631, "b": 17.309, "c": 7.39}, "sites": [["Ca", "4a", 0, 0.0254, 0], ["Ca", "4a", 0, 0.1987, 0.3209], ["Mg", "4a", 0, 0.4013, 0.1663], ["Sb", "4a", 0, 0.177, 0.767], ["Sb", "4a", 0, 0.4349, 0.7834]], "relaxed_in": "r²SCAN+rVV10", "starting_structure": "a calculated one from the Open Quantum Materials Database"}, "ground_state": {"method": "r²SCAN+rVV10", "program": "dft", "energy_above_hull_meV_per_atom": 0, "magnetic_order": "none"}, "notes_on_the_results": {"notes": ["The zone's boundary is listed only where a wave doubles the cell. The softest mode there has 64% of its kinetic energy on Sb and 32% on Ca, and moves the atoms mostly along c. Ca moves furthest."]}, "run_times": {"this_property": ["r²SCAN+rVV10 single point (10 atoms, 192 k-points): 37 s on 4 vCPUs (AMD EPYC).", "r²SCAN+rVV10 single point, 80 runs: from 16 s (10 atoms, 192 k-points) to 64 s (20 atoms, 96 k-points) on 16 vCPUs, summing to 46 min.", "r²SCAN DFPT permittivity and Born charges with their ground state (10 atoms, 120 k-points, 630-point k-mesh for the density and further k-points of its own for the field's response): 2.0 min on 16 vCPUs (AMD EPYC).", "phonopy, phonon spectrum and thermal properties from given force constants (10 atoms): 4 s on 4 vCPUs (AMD EPYC).", "phonopy, phonon density of states from given force constants (10 atoms): 2 s on 4 vCPUs (AMD EPYC).", "phonopy, phonon dispersion from given force constants (10 atoms): 3 s on 4 vCPUs (AMD EPYC).", "Together these used 13 vCPU-hours."]}}